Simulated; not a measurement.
{"formula": "MnVI4", "space_group": "P2/m", "property": "magnetic ground state among collinear orders", "method": {"name": "r²SCAN+U+rVV10 (U = 1.7 eV on Mn and 1 eV on V)", "program": "dft", "known_error": "On oxides and halides with a U in our tests, it told rightly whether a magnet has a net moment or is an antiferromagnet in 158 of 184, missed measured ordered moments by 0.3 μB on average, and gave an order to 10 of 11 that really have none. Its competing phases and elements may have used any of our builds. Put on one zero, their energies agreed within 0.13 meV per atom in nine of ten, but about one magnetic run in fifty ended in another state."}, "notes": ["The moments are spins alone, and a site's is that within a sphere whose radius is about 0.4 of its atom's shortest bond.", "A label such as I1 counts that element's sites, in the structure's order.", "The values with spin–orbit coupling rest on a further run, with no atom moved and the spins started along c. All the others leave it out.", "In our tests on five chlorides and bromides, the gap in r²SCAN with a U was up to 1.5 eV too narrow."], "caution": "Some of these results are doubtful; see the notes after them.", "values": {"magnetic_order": "antiferromagnetic", "kind_of_order_is_decided_in_this_method": true, "net_moment_μB_per_formula_unit": 0.0, "site_moments_μB": {"Mn": [4.62, -4.62], "V": [2.7, -2.7], "I1": [0.04, -0.04, 0.0], "I2": [0.04, -0.04]}, "with_spin_orbit": {"sizes_of_spin_moments_μB": {"Mn": 4.61, "V": 2.7}}, "without_it_on_the_same_k_points": {"sizes_of_spin_moments_μB": {"Mn": 4.62, "V": 2.7}}, "list_of_orders": [{"order": "the ground state's order (spins opposed in half of the Mn–V pairs at 4.12 Å, none of the Mn–Mn pairs at 4.12 Å and all at 6.79 Å)", "energy_meV_per_magnetic_atom": -0.9}, {"order": "spins opposed in half of the Mn–V pairs at 4.12 Å, none of the Mn–Mn pairs at 4.12 Å and none at 6.79 Å", "energy_meV_per_magnetic_atom": -0.9}, {"order": "spins opposed in half of the Mn–V pairs at 4.12 Å, all of the Mn–Mn pairs at 4.12 Å and all at 6.79 Å", "energy_meV_per_magnetic_atom": -0.3}, {"order": "parallel spins", "energy_meV_per_magnetic_atom": 0}, {"order": "spins opposed in all of the Mn–V pairs at 4.12 Å, none of the Mn–Mn pairs at 4.12 Å and all at 6.79 Å", "energy_meV_per_magnetic_atom": 1.4}, {"order": "Mn opposed to V (spins opposed in all of the Mn–V pairs at 4.12 Å, none of the Mn–Mn pairs at 4.12 Å and none at 6.79 Å)", "energy_meV_per_magnetic_atom": 1.7}]}, "structure": {"cell": {"a": 7.118, "b": 4.121, "c": 6.8, "beta": 89.97}, "sites": [["Mn", "1a", 0, 0, 0], ["V", "1e", 0.5, 0.5, 0], ["I", "2m", 0.3376, 0, 0.2393], ["I", "2n", 0.1709, 0.5, 0.7562]], "relaxed_in": "r²SCAN+U+rVV10 (U = 1.7 eV on Mn and 1 eV on V)", "starting_structure": "a calculated one from the Alexandria database"}, "ground_state": {"method": "r²SCAN+U+rVV10", "program": "dft", "energy_above_hull_meV_per_atom": 0}, "notes_on_the_results": {"notes": ["By their coarse meshes of k-points, the list's energies can be several meV off.", "Spins are opposed in half of the Mn–V pairs at 4.11 Å and in none of the Mn–Mn pairs at 4.12 Å. The spins form (101) layers 2.5 Å apart, two up and two down.", "This is the lowest state found from 18 collinear starts. The list's distances and energies, per Mn or V atom, are from rougher runs with fewer k-points, on the structure relaxed from parallel spins. With the two compared states relaxed and with the full k-points, this state lies 1.5 meV per Mn or V atom below parallel spins. The list leaves out further states, from +0.3 up.", "In its magnetic order, a distortion shifts atoms by up to 0.01 Å, which is averaged out in the structure that is given."]}}